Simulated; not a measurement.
{"formula": "MnSn2(BO3)2", "space_group": "C2/m", "property": "electronic permittivity and Born charges", "method": {"name": "HSE06 perturbation theory, with the ions held, on the structure from r²SCAN+U+rVV10 (U = 1.7 eV on Mn), in its magnetic order and averaged over that order's domains", "program": "dft", "known_error": "In our tests of HSE06 on 15 magnetic insulators, beside four in which it gave no value or didn't finish, the electronic permittivity was typically 6% from the measured one, and no crystal's mean error was much over 10%, except in two compounds of Eu, whose values were 20 and 51% too high, but no tested crystal was made of layers or chains."}, "notes": ["The indices and the reflectance, at normal incidence, hold well below the gap and above the vibrations, and the polarisability is by Clausius and Mossotti's relation. A single permittivity is a mean over directions, and the single index and the reflectance follow from the mean electronic permittivity. The principal indices are listed lowest first, and the birefringence is their spread.", "Tensors have x along a and y in the plane of a and b, and a Born tensor is that of the atom at its site's listed position, with a row for each direction of the field. An element's sites are numbered in the structure's order.", "The structure's stability wasn't tested in HSE06.", "The values leave out spin–orbit coupling.", "The remaining notes are on the crystal's structure and ground state.", "In our tests on oxides of divalent Mn or Ni, the gap in r²SCAN with a U was mostly too narrow, by up to 1.8 eV.", "r²SCAN+U+rVV10 can choose the wrong magnetic order, or give one to a crystal that really has none."], "caution": "Some of these results are doubtful; see the notes after them.", "values": {"electronic_permittivity": 4.32, "refractive_index": 2.08, "principal_refractive_indices": [1.987, 2.08, 2.163], "birefringence": 0.176, "reflectance_below_the_gap": 0.123, "electronic_polarisability_Å3_per_formula_unit": 18.1, "electronic_permittivity_tensor": [[4.09, 0, 0.18], [0, 4.68, 0], [0.18, 0, 4.18]], "born_charges_e": [{"site": "Mn", "mean": 2.65, "tensor": [[2.74, 0, -0.09], [0, 3.11, 0], [-0.34, 0, 2.1]]}, {"site": "Sn", "mean": 2.89, "tensor": [[3.53, 0, 0.22], [0, 2.13, 0], [0.25, 0, 3.0]]}, {"site": "B", "mean": 1.95, "tensor": [[1.9, 0, 1.02], [0, 1.9, 0], [1.49, 0, 2.05]]}, {"site": "O1", "mean": -2.11, "tensor": [[-2.31, 0, -0.45], [0, -0.94, 0], [-0.68, 0, -3.07]]}, {"site": "O2", "mean": -2.03, "tensor": [[-2.24, -0.14, -0.37], [-0.7, -2.32, -0.21], [-0.45, 0.1, -1.52]]}]}, "structure": {"cell": {"a": 8.235, "b": 5.677, "c": 6.223, "beta": 96.29}, "sites": [["Mn", "2a", 0, 0, 0], ["Sn", "4i", 0.2966, 0, 0.6755], ["B", "4i", 0.4001, 0, 0.156], ["O", "4i", 0.2617, 0, 0.0133], ["O", "8j", -0.0186, 0.2952, 0.2271]], "relaxed_in": "r²SCAN+U+rVV10 (U = 1.7 eV on Mn)", "starting_structure": "a calculated one from the Alexandria database"}, "ground_state": {"method": "r²SCAN+U+rVV10", "program": "dft", "energy_above_hull_meV_per_atom": 156, "magnetic_order": "antiferromagnetic"}, "notes_on_the_results": {"notes": ["Those differ slightly, which adds to the error of any difference between the runs, and can by itself fail a check.", "The field's k-mesh was a little too coarse. So HSE06's response is corrected by half of the change that PBEsol+U shows from that mesh to a converged one, since HSE06's electronic permittivity changed by about that share in our tests. Uncorrected, the mean electronic permittivity is 4.28.", "Light that passes straight through the layers has indices of 2.021 and 2.163, which differ by 0.142.", "The remaining notes are on the crystal's structure and ground state.", "The crystal's relaxation moved far from the starting structure."]}, "run_times": {"this_property": ["HSE06 single point (22 atoms, 24 k-points, spin-polarised): 35 s on 16 vCPUs (Intel Xeon).", "HSE06 DFPT permittivity and Born charges with their ground state (22 atoms, 24 k-points, spin-polarised): 22 min on 32 vCPUs (Intel Xeon).", "PBEsol+U single point (22 atoms, 40 k-points, spin-polarised): 15 s on 4 vCPUs (Intel Xeon).", "PBEsol+U single point (22 atoms, 140 k-points, spin-polarised): 16 s on 16 vCPUs (Intel Xeon).", "PBEsol+U single point with band energies, 3 runs (22 atoms, 140 k-points, spin-polarised): from 22 s (bands at 45 k-points) to 65 s (bands at 151 k-points) on 16 vCPUs (Intel Xeon), summing to 2.0 min.", "PBEsol+U DFPT permittivity and Born charges with their ground state (22 atoms, 24 k-points, spin-polarised): 3.2 min on 16 vCPUs (Intel Xeon).", "PBEsol+U DFPT permittivity and Born charges with their ground state (22 atoms, 60 k-points, further k-points of its own for the field's response, spin-polarised): 1.8 min on 16 vCPUs (Intel Xeon).", "Together these used 14 vCPU-hours."]}}